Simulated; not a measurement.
{"reaction": "SiCpMe3 → SiCpMe2 + Me", "what": "Loss of Me from (cyclopentadienyl)trimethylsilane as a radical, in the gas", "ligands": {"Cp": "cyclopentadienyl", "Me": "methyl"}, "about": "Each species is calculated as one uncharged molecule in vacuum, in its lowest form found, whatever its form in a real solid, liquid or vapour. Molecules are chosen to fill series, and some have never been made.", "series": ["Loss of Me from MCpMe3 as a radical, in the gas", "Loss of X from SiCpX3 as a radical, in the gas", "Loss of Me from SiMe3Z as a radical, in the gas"], "method": {"program": "The DFT code, in Gaussian basis sets, with all electrons and scalar relativity (X2C).", "structures": "Shapes, conformers and spins were searched with the learned potential OrbMol-v2. The lowest few of each spin were then relaxed in PBE0-D3(BJ), which also gave the harmonic vibrations. That used x2c-TZVPPall on C and H, and the energies' basis on other atoms.", "energies": "Single points on those structures, each with a search for lower electronic states, in x2c-TZVPPall (quadruple zeta from K on) with added diffuse functions, and with no counterpoise correction. Open shells are unrestricted, and so is a singlet where that lowers it. Each species has the spin that is lowest in ωB97M-V, which is the main method. ωB97M(2) is a double hybrid.", "CCSD(T)": "On restricted Hartree–Fock orbitals, in x2c-TZVPPall, plus MP2's change on going to x2c-QZVPPall with added diffuse functions. Hf to Hg instead have cc-pwCVTZ-PP and cc-pwCVQZ-PP, with core potentials. The valence is correlated, with any shells just under it, and the rest is frozen. It isn't extrapolated to a complete basis.", "thermal_terms": "An ideal gas at 1 bar, of rigid rotors with PBE0-D3(BJ)'s unscaled harmonic vibrations. The entropy of modes under about 100 cm⁻¹ is damped by Grimme's formula. Only one conformer counts, so entropies and free energies of floppy molecules are rough. All the methods share these terms, and the spin–orbit shift.", "charges_and_bond_orders": "Intrinsic charges and spin populations come from the DFT code's own form of intrinsic atomic orbitals, and bond orders are Wiberg–Mayer indices in similar orbitals.", "spin_orbit_coupling": "Only degenerate radicals' first-order lowering is counted, from their PBE0 orbitals, or for a free atom from the DFT code's built-in PBE atom."}, "check_against_measurements": "On 36 measured main-group bond enthalpies (nearly all to H, halogens or alkyls, and none of them to Ga or In), ωB97M-V is off by a mean of 10 kJ/mol (3.1%), and passes the marks that were set beforehand. Its changes between like molecules are 18% off, and 40 of the 40 clear ones have the right sign. The other methods' mean errors are PBE0-D3(BJ) 4.7% on 39, r²SCAN-D4 5.4% on 39, ωB97M(2) 3.3%, CCSD(T) 3.3% on 38. Cases that the two ωB97M functionals were probably fitted to don't count for those.", "check_of_the_search": "Of 139 random reactions that were searched again, with 2.5 times the effort and other random starts, 0 of 263 species and 2 of 32 saddles came out over 4 kJ/mol lower. The largest fall in a barrier was 41 kJ/mol (13%). The reaction enthalpies moved by a mean of 0.1 kJ/mol (0.04%). That leaves out 1 whose repeat hadn't ended.", "products_less_reactants": {"enthalpy_at_298_K_kJ_per_mol": {"ωB97M-V": 395.1, "PBE0-D3(BJ)": 370.9, "r²SCAN-D4": 354.2, "ωB97M(2)": 392.2, "CCSD(T)": 383.1}, "agreement": "The 5 values agree on its sign. They span 41 kJ/mol, or 10% of ωB97M-V's.", "its_parts_kJ_per_mol": {"ωB97M-V electronic energy": 410.2, "spin–orbit shift": 0.0, "PBE0-D3(BJ) zero-point energy": -20.2, "heating to 298 K": 5.2}, "PBE0-D3(BJ)_entropy_at_298_K_J_per_mol_K": 169, "ωB97M-V_Gibbs_energy_at_1_bar_kJ_per_mol": {"298 K": 345, "500 K": 310, "700 K": 276}, "D3(BJ)_dispersion's_part_of_PBE0's_value_kJ_per_mol": 9.0}, "the_broken_bond_in_PBE0-D3(BJ)": {"ligand": "Me", "distances_Å": {"Si–C": 1.874}, "bond_order": 0.89, "relaxed_force_constant_N_per_m": 283, "ligand's_intrinsic_charge_e": -0.29, "ligand's_Bader_charge_e": -0.71, "electronic_energy_to_part_the_unrelaxed_fragments_kJ_per_mol": 423, "their_relaxation_afterwards_kJ_per_mol": {"the rest": -1, "the ligand": -36}}, "ceilings_on_the_rate": {"method": "A rough ceiling, as no path was searched: the equilibrium constant, times the rate at which the two products would rejoin if every collision of hard spheres 5 Å across did so, and at most kT/h. A barrier to rejoining, a change of spin or the need to line up makes the real rate lower, perhaps by powers of ten. It's the forward rate alone, in the high-pressure limit, so a small molecule at a reactor's pressure can be far slower, and a surface far faster. The rates aren't checked against measurements, and an error of 10 kJ/mol changes one 8-fold at 300 °C. The methods share their entropies, whose error can be tenfold too, and isn't in the spread.", "200 °C": {"log10_of_the_rate_per_s": {"ωB97M-V": -24.7, "PBE0-D3(BJ)": -22.1, "r²SCAN-D4": -20.2, "ωB97M(2)": -24.4, "CCSD(T)": -23.4}, "spread_across_methods_in_powers_of_ten": 4.5, "in_ωB97M-V": {"set_by": "the products' parting", "ΔH_kJ_per_mol": 395, "log10_of_the_prefactor_of_exp(−ΔH/RT)_per_s": 18.9}}, "300 °C": {"log10_of_the_rate_per_s": {"ωB97M-V": -17.2, "PBE0-D3(BJ)": -15.0, "r²SCAN-D4": -13.4, "ωB97M(2)": -16.9, "CCSD(T)": -16.1}, "spread_across_methods_in_powers_of_ten": 3.7, "in_ωB97M-V": {"set_by": "the products' parting", "ΔH_kJ_per_mol": 395, "log10_of_the_prefactor_of_exp(−ΔH/RT)_per_s": 18.8}}, "400 °C": {"log10_of_the_rate_per_s": {"ωB97M-V": -11.8, "PBE0-D3(BJ)": -10.0, "r²SCAN-D4": -8.7, "ωB97M(2)": -11.6, "CCSD(T)": -10.9}, "spread_across_methods_in_powers_of_ten": 3.2, "in_ωB97M-V": {"set_by": "the products' parting", "ΔH_kJ_per_mol": 394, "log10_of_the_prefactor_of_exp(−ΔH/RT)_per_s": 18.8}}}, "species": [{"species": "SiCpMe3", "name": "(cyclopentadienyl)trimethylsilane", "formula": "C8H14Si", "spin": "singlet", "starts_relaxed": {"by the learned potential": 32, "by DFT, until clearly higher": 1}, "in_PBE0-D3(BJ)": {"bonds_to_the_centre": [{"ligand": "Cp", "count": 1, "binds": "by 1 of its 5 possible donor atoms", "distances_Å": {"Si–C": [1.923, 2.76, 2.761, 3.583, 3.583]}, "sum_of_those_bonds'_orders": 0.86, "relaxed_force_constant_N_per_m": 218, "ligand's_intrinsic_charge_e": -0.34}, {"ligand": "Me", "count": 3, "distances_Å": {"Si–C": 1.874}, "bond_order": 0.89, "relaxed_force_constant_N_per_m": 283, "ligand's_intrinsic_charge_e": -0.29}], "angles_degrees": {"C–Si–C": [109, 110], "C–Si–Cp": [108, 111]}, "centre's_charge_e": {"intrinsic": 1.2, "Bader": 2.82}, "dipole_moment_D": 1.1, "highest_filled_level_eV": -6.21, "orbital_gap_eV": 5.86, "zero_point_energy_kJ_per_mol": 509.9, "entropy_at_298_K_J_per_mol_K": 437, "strongest_harmonic_infrared_bands_[cm⁻¹,km/mol]": [[738, 110], [856, 118], [877, 110], [976, 100], [1272, 91]], "atoms_Å": "Si 0.000 0.000 0.000; C 1.447 1.724 -2.788; C 2.478 0.762 -2.474; C 2.460 0.515 -1.144; C 1.345 1.267 -0.533; C 0.799 2.064 -1.650; H 1.231 2.100 -3.779; H 3.147 0.313 -3.195; H 3.114 -0.153 -0.603; H 1.580 1.818 0.383; H -0.017 2.766 -1.557; C -1.451 0.957 0.700; H -1.143 1.600 1.527; H -2.214 0.272 1.078; H -1.916 1.586 -0.062; C -0.543 -1.035 -1.455; H -1.289 -1.766 -1.134; H 0.299 -1.575 -1.890; H -0.987 -0.417 -2.236; C 0.727 -1.087 1.341; H -0.030 -1.773 1.730; H 1.556 -1.687 0.960; H 1.097 -0.493 2.180"}}, {"species": "SiCpMe2", "name": "(cyclopentadienyl)dimethylsilicon", "formula": "C7H11Si", "spin": "doublet", "⟨S²⟩_in_ωB97M-V": 0.752, "starts_relaxed": {"by the learned potential": 24, "by DFT, until clearly higher": 2}, "in_PBE0-D3(BJ)": {"bonds_to_the_centre": [{"ligand": "Cp", "count": 1, "binds": "by 1 of its 5 possible donor atoms", "distances_Å": {"Si–C": [1.935, 2.702, 2.765, 3.507, 3.539]}, "sum_of_those_bonds'_orders": 0.95, "relaxed_force_constant_N_per_m": 200, "ligand's_intrinsic_charge_e": -0.32}, {"ligand": "Me", "count": 2, "distances_Å": {"Si–C": 1.873}, "bond_order": 0.94, "relaxed_force_constant_N_per_m": 274, "ligand's_intrinsic_charge_e": -0.26}], "angles_degrees": {"C–Si–C": [111], "C–Si–Cp": [109, 112]}, "centre's_charge_e": {"intrinsic": 0.85, "Bader": 2.06}, "centre's_intrinsic_spin_population": 0.85, "dipole_moment_D": 0.88, "highest_filled_level_eV": -5.26, "orbital_gap_eV": 3.49, "zero_point_energy_kJ_per_mol": 411.5, "entropy_at_298_K_J_per_mol_K": 411, "strongest_harmonic_infrared_bands_[cm⁻¹,km/mol]": [[704, 49], [748, 97], [801, 70], [863, 51], [963, 108]], "atoms_Å": "Si 0.000 0.000 0.000; C 1.283 2.363 0.644; C 1.463 0.917 0.875; C 1.181 0.743 2.313; C 0.774 1.932 2.823; C 0.841 2.936 1.788; H 1.436 2.848 -0.309; H 2.371 0.455 0.483; H 1.256 -0.196 2.842; H 0.446 2.108 3.838; H 0.567 3.974 1.913; C -1.666 0.689 0.508; H -1.739 1.753 0.285; H -1.832 0.551 1.579; H -2.458 0.167 -0.034; C 0.113 -1.841 0.362; H 1.101 -2.235 0.121; H -0.088 -2.041 1.419; H -0.622 -2.392 -0.229"}}, {"species": "Me", "name": "methyl radical", "formula": "CH3", "smiles": "[CH3]", "spin": "doublet", "⟨S²⟩_in_ωB97M-V": 0.753}], "run_times": ["search over shapes, conformers and spins, with the learned potential OrbMol-v2, 3 runs (4 to 23 atoms): 14 to 123 s each on 4 vCPUs (AMD EPYC).", "PBE0-D3(BJ) relaxations and vibrations, in the DFT code, 2 runs (19 to 23 atoms): 109 to 198 s each on 8 vCPUs (AMD EPYC).", "single points in four functionals, with PBE0's charges and bond orders, in the DFT code, 2 runs (19 to 23 atoms): 88 to 143 s each on 8 vCPUs (AMD EPYC).", "PBE0-D3(BJ) relaxations and vibrations, in the DFT code (4 atoms): 14 s on 4 vCPUs (Intel Xeon).", "single points in four functionals, with PBE0's charges and bond orders, in the DFT code (4 atoms): 15 s on 4 vCPUs (AMD EPYC).", "CCSD(T) in a triple-zeta basis, and MP2 in a quadruple-zeta one, in the DFT code, 2 runs (19 to 23 atoms): 416 to 755 s each on 32 vCPUs (Intel Xeon).", "CCSD(T) in a triple-zeta basis, and MP2 in a quadruple-zeta one, in the DFT code, in which at least one calculation stopped for want of memory (19 atoms): 210 s on 16 vCPUs (AMD EPYC).", "CCSD(T) in a triple-zeta basis, and MP2 in a quadruple-zeta one, in the DFT code (4 atoms): 4 s on 4 vCPUs (AMD EPYC).", "PBE0-D3(BJ) single points of the two unrelaxed fragments, in the DFT code (19 atoms): 12 s on 8 vCPUs (AMD EPYC)."]}